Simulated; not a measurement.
{"formula": "C24H28F10N2O6", "space_group": "P-1", "property": "orbital make-up of the electronic states", "method": {"name": "r²SCAN+rVV10, with Löwdin's projections of the states", "program": "our DFT code", "known_error": "In our tests on 61 crystals, our DFT code and VASP agreed within 0.05 eV on a centre and 1 point on a share nine times in ten, but another choice of orbitals often changes a share by 10 to 60% of itself, and typically moves a centre by 0.1 eV, or by 0.3 for an early metal's d and 0.7 for a metal's p."}, "notes": ["Our DFT code projects the states on free atoms' orbitals, made orthogonal by Löwdin's method, and our own script averages over energy, so counts and shares are approximate.", "A shell's centre is the mean energy of the middle 80% of its filled states, over all its element's atoms, and its marks are the means around their 10% and 90% points. Its count includes its share of the bonds, so a formally empty shell has one too.", "Energies are from the valence-band top, and states are counted down to −12 eV. A shell may have gaps between its marks, so its centre is a mean and needn't be a level. Weight in a distant band can pull a mark far out, and the centre too.", "The shares of the highest filled and the lowest empty state are means over any states that are degenerate with them. Those within 0.3 eV can differ, since a flatter band nearby can outweigh that state.", "The remaining notes are on the crystal's structure and ground state.", "In a crystal of molecules, the gap in r²SCAN+rVV10 was typically 35 to 45% narrower than by G₀W₀ in our tests."], "caution": "Some of these results are doubtful; see the notes after them.", "values": {"filled_shells": {"C 2p": {"electrons_per_atom": 2.5, "centre_eV": -6.22, "lower_mark_eV": -10.1, "upper_mark_eV": -2.0}, "H 1s": {"electrons_per_atom": 0.7, "centre_eV": -5.91, "lower_mark_eV": -10.6, "upper_mark_eV": -1.8}, "O 2p": {"electrons_per_atom": 4.4, "centre_eV": -4.19, "lower_mark_eV": -9.0, "upper_mark_eV": -1.1}, "N 2p": {"electrons_per_atom": 4.1, "centre_eV": -5.41, "lower_mark_eV": -9.3, "upper_mark_eV": -0.2}, "F 2p": {"electrons_per_atom": 5.2, "centre_eV": -6.9, "lower_mark_eV": -9.9, "upper_mark_eV": -4.2}}, "shares_within_0.3_eV_of_the_valence_band_top_percent": {"C 2p": 49, "N 2p": 38, "F 2p": 9, "O 2p": 1, "H 1s": 1, "the rest": 3}, "shares_within_0.3_eV_of_the_conduction_band_bottom_percent": {"C 2p": 31, "F 2p": 15, "H 1s": 8, "O 2p": 1, "the rest": 45}, "shares_of_the_highest_filled_state_percent": {"C 2p": 48, "N 2p": 40, "F 2p": 9, "the rest": 3}, "shares_of_the_lowest_empty_state_percent": {"C 2p": 28, "F 2p": 15, "H 1s": 9, "O 2p": 1, "the rest": 47}}, "structure": {"cell": {"a": 9.126, "b": 9.45, "c": 9.221, "alpha": 102.86, "beta": 105.74, "gamma": 115.25}, "sites": [["C", "2i", 0.0041, 0.2166, 0.4764], ["C", "2i", 0.0008, 0.427, 0.6829], ["C", "2i", 0.0774, 0.738, 0.4313], ["C", "2i", 0.1087, 0.936, 0.1373], ["C", "2i", 0.1676, 0.3374, 0.4905], ["C", "2i", 0.1628, 0.5463, 0.6898], ["C", "2i", 0.1966, 0.2582, 0.9624], ["C", "2i", 0.2446, 0.504, 0.596], ["C", "2i", 0.2756, 0.9579, 0.121], ["C", "2i", 0.3537, 0.4181, 0.0998], ["C", "2i", 0.4719, 0.8554, 0.1682], ["C", "2i", 0.4848, 0.7144, 0.2084], ["H", "2i", 0.0114, 0.4162, 0.1352], ["H", "2i", 0.0923, 0.0421, 0.126], ["H", "2i", 0.1184, 0.937, 0.2585], ["H", "2i", 0.1623, 0.6253, 0.2007], ["H", "2i", 0.1811, 0.2733, 0.8453], ["H", "2i", 0.2198, 0.1525, 0.9566], ["H", "2i", 0.2627, 0.9457, -0.0039], ["H", "2i", 0.3491, 0.4172, 0.2173], ["H", "2i", 0.388, 0.0851, 0.2065], ["H", "2i", 0.3828, 0.2668, 0.7721], ["H", "2i", 0.4201, 0.0213, 0.7358], ["H", "2i", 0.467, 0.7139, 0.3217], ["H", "2i", 0.482, 0.8508, 0.0514], ["H", "2i", 0.4772, 0.4248, 0.1001], ["O", "2i", 0.0391, 0.2208, 0.9861], ["O", "2i", 0.3044, 0.8315, 0.1568], ["O", "2i", 0.3494, 0.5595, 0.0758], ["N", "2i", 0.0835, 0.5313, 0.2288], ["F", "2i", 0.0769, 0.9442, 0.6291], ["F", "2i", 0.2399, 0.8568, 0.4543], ["F", "2i", 0.2485, 0.295, 0.4032], ["F", "2i", 0.2409, 0.7097, 0.7892], ["F", "2i", 0.3979, 0.6243, 0.6061]], "relaxed_in": "r²SCAN+rVV10", "starting_structure": "a measured one from the Crystallography Open Database"}, "ground_state": {"method": "r²SCAN+rVV10", "program": "our DFT code", "energy_above_hull_meV_per_atom": 365, "magnetic_order": "none"}, "notes_on_the_results": {"notes": ["What a shell has below the lowest energy that is counted, as in the 2s bands of N, O and F, is left out, so its count can be short. That limit may run through a band here, so the marks and centres of C 2p and H 1s may depend on it.", "The rest of the states lies in shells that aren't named, such as most elements' outer s, or in no orbital, as between the atoms. At the conduction-band bottom it is so large that the named shells are a poor description.", "The remaining notes are on the crystal's structure and ground state.", "Its volume ends 10% smaller and its cell's c ends 7% shorter than in the measured structure from which it began. The calculation leaves out thermal and zero-point expansion."]}, "run_times": {"this_property": ["Our DFT code, r²SCAN+rVV10 single point with density of states (70 atoms, 48 k-points, 392-point k-mesh for the density of states): 3.8 min on 16 vCPUs (Intel Xeon)."]}}